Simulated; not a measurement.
{"formula": "K2TaBr6", "space_group": "P2_1/c", "property": "a calculation that gave no result", "of": {"calculation": "magnetocrystalline anisotropy", "settings": {"functional": "r2SCAN", "self-consistent": false}}, "method": {"name": "magnetocrystalline anisotropy, for the crystal as relaxed in r²SCAN+rVV10", "program": "dft"}, "notes": ["The remaining notes are on the crystal's structure and ground state.", "Without a U, the gap in r²SCAN+rVV10 of a compound with moments on an open d shell can be several times too narrow.", "The magnetic orders were compared without spin–orbit coupling, which is strong on Ta, and can change which is lowest.", "r²SCAN+rVV10 can choose the wrong magnetic order, or give one to a crystal that really has none."], "structure": {"cell": {"a": 7.334, "b": 7.514, "c": 12.554, "beta": 125.78}, "sites": [["K", "4e", 0.2659, 0.0649, 0.749], ["Ta", "2a", 0, 0, 0], ["Br", "4e", 0.1791, -0.0002, 0.2461], ["Br", "4e", 0.2301, 0.7184, 0.0323], ["Br", "4e", 0.3194, 0.1967, 0.0357]], "relaxed_in": "r²SCAN+rVV10", "starting_structure": "a calculated one from the Open Quantum Materials Database"}, "ground_state": {"method": "r²SCAN+rVV10", "program": "dft", "energy_above_hull_meV_per_atom": 2, "magnetic_order": "ferromagnetic"}, "notes_on_the_results": {"notes": ["The anisotropy is not settled, since second variation couldn't be solved, and self-consistent runs alone aren't made for an order of so low a symmetry. The finest k-mesh has 36 points, with a smearing of 0.05 eV."]}, "run_times": {"this_calculation": ["r²SCAN single point with force-theorem magnetic anisotropy, stopped by an error (18 atoms, 36 k-points, spin-polarised): 2.8 min on 16 vCPUs (Intel Xeon).", "r²SCAN single point (18 atoms, 36 k-points, spin-polarised): 39 s on 16 vCPUs (Intel Xeon).", "pymatgen, Ewald sums of magnetic dipoles: 1 s on 4 vCPUs (AMD EPYC).", "Together these used 54 vCPU-minutes."]}}